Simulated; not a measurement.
{"formula": "Ti6RhPd5", "space_group": "Immm", "property": "plasma frequency and Fermi velocity", "method": {"name": "r²SCAN", "program": "The DFT code and BoltzTraP2 26.3.1", "known_error": "In our tests on 28 metals, its plasma frequencies missed the measured ones by 13% in the median and were mostly too high, most of all in the magnets Fe and FeSn, at 1.7 and 2.6 times the measured."}, "notes": ["BoltzTraP2 interpolated the bands from 13248 irreducible k-points. The sums over the Fermi surface are at 300 K, without spin–orbit coupling. The plasma frequency is Drude's, unscreened. All electrons are taken to have one mean free path λ, which isn't calculated. Correlations that make electrons heavier are left out.", "These are the figures of the magnetic order that is given, and can change much with that order.", "The remaining notes are on the crystal's structure and ground state.", "r²SCAN can give a metal moments that are too large, or that the real one lacks, and can choose the wrong order."], "structure": {"cell": {"a": 4.033, "b": 7.562, "c": 12.057}, "sites": [["Ti", "4g", 0, 0.2418, 0], ["Ti", "8l", 0, 0.2541, 0.3348], ["Rh", "2b", 0, 0.5, 0.5], ["Pd", "2c", 0.5, 0.5, 0], ["Pd", "4i", 0, 0, 0.1697], ["Pd", "4j", 0.5, 0, 0.3353]], "relaxed_in": "r²SCAN", "starting_structure": "a calculated one from the Alexandria database"}, "values": {"plasma_frequency_eV": 4.19, "rms_fermi_velocity_1e5_m_per_s": 3.6, "resistivity_times_mean_free_path_1e-16_ohm_m2": 10.9, "lowest_plasma_frequency_eV": 3.97, "highest_plasma_frequency_eV": 4.34, "resistivity_times_mean_free_path_along_best_axis_1e-16_ohm_m2": 10.1, "resistivity_times_mean_free_path_along_worst_axis_1e-16_ohm_m2": 12.5}, "ground_state": {"method": "r²SCAN", "program": "dft", "energy_above_hull_meV_per_atom": 27, "magnetic_order": "antiferromagnetic"}, "notes_on_the_results": {"notes": ["The plasma frequency is 4.34 eV along b, 4.24 along a and 3.97 along c, with a root mean square of 4.19. On their own k-mesh, these sums have 0.79 states per eV and atom at the Fermi level.", "The resistivity times λ is 10.1 × 10⁻¹⁶ Ω m² along b, 10.5 along a and 12.5 along c, with a harmonic mean of 10.9."]}, "run_times": {"this_property": ["r²SCAN single point with band energies, 104 runs (24 atoms, 270 k-points, spin-polarised): from 45 s (bands at 48 k-points) to 7.5 min (bands at 223 k-points) on 16 vCPUs, summing to 4.5 h.", "BoltzTraP2, band interpolation and Boltzmann transport, 5 runs (24 atoms, 40 bands): from 5 s (48 irreducible k-points) to 28 s (1,782 irreducible k-points) on 4 vCPUs (Intel Xeon), summing to 56 s.", "BoltzTraP2, band interpolation and Boltzmann transport, 2 runs (24 atoms, 40 bands): 1.7 min (4,888 irreducible k-points) and 16 min (13,248 irreducible k-points) on 32 vCPUs.", "Together these used 82 vCPU-hours."]}}